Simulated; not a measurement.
{"formula": "Sr3Nb2VO9", "space_group": "P-3m1", "property": "magnetic ground state among collinear orders", "method": {"name": "r²SCAN+U (U = 1 eV on V)", "program": "dft", "known_error": "On oxides and halides with a U in our tests, it told rightly whether a magnet has a net moment or is an antiferromagnet in 158 of 184, missed measured ordered moments by 0.3 μB on average, and gave an order to 10 of 11 that really have none. Its competing phases and elements may have used one too. Put on one zero, their energies agreed within 0.13 meV per atom in nine of ten, but about one magnetic run in fifty ended in another state."}, "notes": ["The moments are spins alone, and a site's is that within a sphere whose radius is about 0.4 of its atom's shortest bond.", "In our tests on oxides, the gap in r²SCAN with a U missed measured ones by 0.5 eV on average, and was about as often too wide as too narrow."], "caution": "Some of these results are doubtful; see the notes after them.", "structure": {"cell": {"a": 5.658, "c": 6.946}, "sites": [["Sr", "1a", 0, 0, 0], ["Sr", "2d", "1/3", "2/3", 0.3351], ["Nb", "2d", "1/3", "2/3", 0.8219], ["V", "1b", 0, 0, 0.5], ["O", "3e", 0.5, 0, 0], ["O", "6i", 0.1685, 0.8315, 0.6701]], "relaxed_in": "r²SCAN+U (U = 1 eV on V)", "starting_structure": "a calculated one from the Alexandria database"}, "values": {"magnetic_order": "antiferromagnetic", "kind_of_order_is_decided_in_this_method": true, "net_moment_μB_per_formula_unit": 0.0, "site_moments_μB": {"Nb": [0.03, -0.03], "V": [1.84, -1.84]}, "list_of_orders": [{"order": "the ground state's order (spins opposed in 2/3 of the V–V pairs at 5.66 Å and none at 6.96 Å)", "energy_meV_per_magnetic_atom": -94}, {"order": "spins opposed in 2/3 of the V–V pairs at 5.66 Å and all at 6.96 Å", "energy_meV_per_magnetic_atom": -87}, {"order": "spins opposed in none of the V–V pairs at 5.66 Å and all at 6.96 Å", "energy_meV_per_magnetic_atom": -23}, {"order": "parallel spins", "energy_meV_per_magnetic_atom": 0}]}, "ground_state": {"method": "r²SCAN+U", "program": "dft", "energy_above_hull_meV_per_atom": 0}, "notes_on_the_results": {"notes": ["By their coarse meshes of k-points, the list's energies can be several meV off.", "Spins are opposed in 2/3 of the V–V pairs at 5.66 Å and in none at 6.95 Å. The spins form alternating (100) layers, 4.9 Å apart.", "This is the lowest state found from five collinear starts. The list's distances and energies, per V, are from rougher runs with fewer k-points, on the structure relaxed from parallel spins. With the two compared states relaxed and with the full k-points, this state lies 98 meV per V below parallel spins. The list leaves out the state without moments, which lies at +1518.", "By our own fit to the orders' energies, the V–V pairs at 5.66 Å favour opposed spins, yet this order has 1/3 of them parallel. So a non-collinear order, which this search leaves out, is likely to be lower."]}}